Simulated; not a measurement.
{"formula": "NdRhO3", "space_group": "Pnma", "property": "relaxed structure and formation energy", "method": {"name": "r²SCAN", "program": "our DFT code", "known_error": "On compounds of trivalent lanthanides with 4f in the core in our tests, it missed measured volumes by 1.5% and five formation enthalpies by 0.1 eV per atom on average. Its competing phases and elements may have used any of our builds. Put on one zero, their energies agreed within 0.13 meV per atom in nine of ten, but about one magnetic run in fifty ended in another state."}, "notes": ["A learned potential took the relaxation's first steps, and DFT finished it. No distortion of lower symmetry was looked for, except any that an order of spins or orbitals brings, so the crystal may be unstable against one.", "The hull is built from a list of measured and predicted phases of these elements, in the same method. Most of those were relaxed by a learned potential and then loosely by DFT, which in a few left the potential's cell as it was.", "A label such as O1 counts that element's sites, in the structure's order.", "The formation energy is relative to double hcp Nd, fcc Rh and O₂ molecules.", "Our list of phases has no other structure of this formula, so none was compared.", "Nd is calculated as trivalent, with its 4f electrons held in the core, so their moment and levels are left out. Its PAW file is pslibrary's, regenerated with an added f projector that was set by agreement with VASP.", "Holding 4f in the core leaves false steps in formation energy from one lanthanide to the next. In our tests against measurement, and relative to La₂O₃, the sesquioxides in plain r²SCAN are bound too weakly by 0.4 eV for each Pr, 0.25 for Nd and 0.1 for Sm, and too strongly by up to 0.1 for Tb to Er and 0.2 for Tm. Gd's and Lu's, with 4f in the valence, are 0.15 and 0.2 too weak on that scale. The steps are smaller in alloys. The energy above the hull mostly cancels these steps. A frozen 4f shell overstates the lanthanides' contraction. In our r²SCAN tests against measured cells, insulators' volumes were typically 2% too large with Pr or Nd and 1 to 2% too small with Dy to Tm, against 0.5% too large with Y, La or Lu."], "caution": "Some of these results are doubtful; see the notes after them.", "values": {"formation_energy_eV_per_atom": -2.354, "energy_above_hull_meV_per_atom": 0, "band_gap_eV": 0.91, "gap_is_direct": true, "least_direct_gap_eV": 0.91, "density_g_per_cm3": 8.05, "volume_Å3_per_atom": 12.18, "magnetic_order_without_4f_moments": "none", "dimensions_of_bonding": 3, "is_polar": false, "nearest_neighbours_Å": {"Rh–O": 2.04, "Nd–O": 2.32}, "neighbours": {"Nd": "8 O at 2.32 to 2.71 Å [1 more O at 3.20 Å]", "Rh": "6 O (2 at 2.04, 2 at 2.07 and 2 at 2.08 Å) [RhO₆ octahedron]", "O1": "2 Rh at 2.04 Å (145° apart) and 2 Nd at 2.32 and 2.39 Å", "O2": "2 Rh at 2.07 and 2.08 Å (145° apart) and 3 Nd (1 at 2.37, 1 at 2.56 and 1 at 2.71 Å)"}, "shortest_distances_of_other_pairs_Å": {"Nd–Rh": 3.15, "Nd–Nd": 3.79, "Rh–Rh": 3.9}, "lowest_mixture_of_other_formulas": [{"formula": "NdRh2O5", "space_group": "Pnma", "share_of_atoms": 0.686, "formation_energy_eV_per_atom": -1.83, "structure_is_by_analogy": true}, {"formula": "Nd2O3", "space_group": "Ia-3", "share_of_atoms": 0.286, "formation_energy_eV_per_atom": -3.616, "structure_is_from": "the Materials Project"}, {"formula": "Rh", "share_of_atoms": 0.029}], "energy_above_that_mixture_meV_per_atom": -66}, "measured": ["Measured at 294 K: a = 5.752 Å, b = 7.770 Å and c = 5.376 Å (Macquart et al., Crystal Growth & Design, 2006; COD 4511448). The relaxed volume is 1.4% larger. In the measured cell, the relaxed fractional coordinates put every atom within 0.04 Å of its measured place.", "Measured: volume 12.01 Å³/atom (294 K, diffraction)."], "structure": {"cell": {"a": 5.825, "b": 7.792, "c": 5.367}, "sites": [["Nd", "4c", 0.0759, 0.25, 0.4755], ["Rh", "4a", 0, 0, 0], ["O", "4c", 0.4667, 0.25, 0.6086], ["O", "8d", 0.1965, 0.5525, 0.6859]], "relaxed_in": "r²SCAN", "before_relaxation": {"source": "a measured one from the Crystallography Open Database", "space_group": "Pnma", "cell": {"a": 5.752, "b": 7.77, "c": 5.376}, "sites": [["Nd", "4c", 0.0705, 0.25, 0.4791], ["Rh", "4a", 0, 0, 0], ["O", "4c", 0.4675, 0.25, 0.6061], ["O", "8d", 0.1972, 0.5529, 0.6869]]}}, "notes_on_the_results": {"notes": ["Through its 8 O, Nd shares faces with 2 Rh, edges with 4 Nd and 4 Rh, and corners with 6 Nd and 2 Rh. Through its 6 O, Rh shares faces with 2 Nd, edges with 4 Nd, and corners with 2 Nd and 6 Rh (Rh–O–Rh 145°).", "The relaxed crystal is itself among the listed phases, one from the Materials Project, and the Materials Project or the COD lists a sample in its space group.", "No moments survive from a start with parallel spins.", "The band gap is direct, at Γ.", "In our tests on compounds of Rh, Ir, Pd, Pt or Au with oxygen or a halogen, so narrow a gap in r²SCAN was typically 45 to 65% narrower than HSE06's, which may itself be too wide."]}, "run_times": {"relaxation_and_ground_state": ["The learned potential PET-OMat, first guess at the structure, which DFT may not use (20 atoms): 8 s on 4 vCPUs (AMD EPYC).", "Our DFT code, r²SCAN single point, 3 runs (20 atoms): from 13 s (36 k-points, spin-polarised) to 18 s (192 k-points) on 4 vCPUs (Intel Xeon), summing to 48 s.", "Our DFT code, r²SCAN relaxation (20 atoms, 72 k-points, 7 steps): 17 s on 4 vCPUs (Intel Xeon 6975P-C).", "Our DFT code, r²SCAN single point with band energies (20 atoms, 96 k-points, bands at 116 k-points): 14 s on 16 vCPUs (AMD EPYC).", "Our DFT code, r²SCAN single point with band energies (20 atoms, 96 k-points, bands at 5 k-points): 21 s on 4 vCPUs (AMD EPYC).", "Together these used 10 vCPU-minutes."]}}